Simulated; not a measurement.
{"formula": "Ca8Pd2Cu", "space_group": "Cm", "property": "relaxed structure and formation energy", "method": {"name": "r²SCAN", "program": "dft", "known_error": "On alloys and other crystals with few anions or none in our tests, it missed measured formation enthalpies by 0.05 eV per atom and volumes by 1.5% on average. Its competing phases and elements may have used any of our builds. Put on one zero, their energies agreed within 0.13 meV per atom in nine of ten, but about one magnetic run in fifty ended in another state."}, "notes": ["A learned potential took the relaxation's first steps, and DFT finished it. No distortion of lower symmetry was looked for, except any that an order of spins or orbitals brings, so the crystal may be unstable against one.", "The hull is built from a list of measured and predicted phases of these elements, in the same method. Most of those were relaxed by a learned potential and then loosely by DFT, which in a few left the potential's cell as it was.", "In our tests the cohesive energies of 22 transition metals missed by 0.4 eV per atom on average, and a compound carries its elements' errors in proportion.", "The states at the Fermi level are averaged over about 0.1 eV.", "A label such as Ca1 counts that element's sites, in the structure's order.", "The formation energy is relative to fcc Ca, fcc Pd (ferromagnetic in r²SCAN, unlike the real metal; the moments lower that metal by about 10 meV per Pd atom) and fcc Cu.", "Our list of phases has no other structure of this formula, so none was compared."], "structure": {"cell": {"a": 8.804, "b": 13.093, "c": 6.279, "beta": 107.58}, "sites": [["Ca", "2a", 0, 0, 0], ["Ca", "2a", 0.2735, 0, 0.6143], ["Ca", "4b", 0.1316, 0.2827, 0.7985], ["Ca", "4b", 0.3412, 0.3677, 0.3916], ["Ca", "4b", 0.4292, 0.1337, 0.1961], ["Pd", "4b", 0.1403, 0.1866, 0.313], ["Cu", "2a", 0.6343, 0, 0.9915]], "relaxed_in": "r²SCAN", "before_relaxation": {"source": "a calculated one from the Alexandria database", "space_group": "Cm", "cell": {"a": 8.901, "b": 13.193, "c": 6.212, "beta": 107.47}, "sites": [["Ca", "2a", 0, 0, 0], ["Ca", "2a", 0.269, 0, 0.6152], ["Ca", "4b", 0.1305, 0.2801, 0.8015], ["Ca", "4b", 0.3394, 0.3682, 0.3928], ["Ca", "4b", 0.4281, 0.1329, 0.1986], ["Pd", "4b", 0.138, 0.187, 0.3117], ["Cu", "2a", 0.6327, 0, 0.9882]]}}, "values": {"formation_energy_eV_per_atom": -0.244, "energy_above_hull_meV_per_atom": 88, "cohesive_energy_eV_per_atom": 2.86, "band_gap_eV": 0.0, "states_at_fermi_level_per_eV_per_atom": 0.64, "unenhanced_sommerfeld_coefficient_mJ_per_K2_per_mol_of_atoms": 1.51, "density_g_per_cm3": 2.87, "volume_Å3_per_atom": 31.36, "magnetic_order": "none", "dimensions_of_bonding": 3, "is_polar": true, "nearest_neighbours_Å": {"Ca–Pd": 2.91, "Ca–Cu": 3.06}, "neighbours": {"Ca1": "2 Pd at 3.14 Å, 1 Cu at 3.20 Å and 8 Ca at 3.62 to 4.04 Å", "Ca2": "2 Pd at 3.10 Å, 1 Cu at 3.34 Å and 6 Ca at 3.74 to 3.91 Å", "Ca3": "1 Cu at 3.09 Å, 2 Pd at 3.32 and 3.45 Å and 6 Ca at 3.60 to 3.82 Å", "Ca4 and Ca5": "2 Pd at 2.91 to 2.95 Å, 1 Cu at 3.06 to 3.14 Å and 9 Ca at 3.46 to 4.04 Å", "Pd": "8 Ca at 2.91 to 3.45 Å", "Cu": "8 Ca at 3.06 to 3.34 Å"}, "lowest_mixture_of_other_formulas": [{"formula": "Ca3Pd", "space_group": "Pnma", "share_of_atoms": 0.727, "formation_energy_eV_per_atom": -0.424, "structure_is_from": "the Materials Project"}, {"formula": "Ca2Cu", "space_group": "Pnma", "share_of_atoms": 0.273, "formation_energy_eV_per_atom": -0.084, "structure_is_from": "the Materials Project"}], "energy_above_that_mixture_meV_per_atom": 88}, "notes_on_the_results": {"notes": ["No moments survive from a start with parallel spins."]}, "run_times": {"relaxation_and_ground_state": ["The learned potential PET-MAD, first guess at the structure, which DFT may not use (11 atoms): 11 s on 4 vCPUs (AMD EPYC).", "r²SCAN single point, 2 runs (11 atoms): 38 s (96 k-points, light settings) and 2.5 min (30 k-points, spin-polarised) on 4 vCPUs (Intel Xeon).", "r²SCAN single point, 2 runs (11 atoms): 13 s (96 k-points, spin-polarised, light settings) and 41 s (270 k-points) on 16 vCPUs.", "r²SCAN relaxation (11 atoms, 135 k-points, 5 steps): 18 s on 16 vCPUs (AMD EPYC).", "r²SCAN single point with band energies (11 atoms, 135 k-points, bands at 219 k-points): 27 s on 16 vCPUs (AMD EPYC).", "Together these used 40 vCPU-minutes."]}}